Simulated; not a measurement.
{"formula": "BaPt3Al2", "space_group": "P6/mmm", "property": "optical response and colour of a metal", "method": {"name": "r²SCAN", "program": "dft", "known_error": "In our tests on 21 metals, its reflectance near 633 nm missed the measured one by 4 percentage points in the median, but by 19 to 28 in copper, TiN and AuAl₂, and in an earlier test by 38 in VN."}, "notes": ["The spectrum is that of independent particles, without local fields or spin–orbit coupling. The free electrons' damping isn't calculated, but taken as 0.1 eV. The transitions between bands are smeared by 0.1 eV, and their lifetimes, which would smooth peaks and dips, are left out.", "A reflectance is a flat surface's at normal incidence, and the colour is that of its mirror reflection in daylight. They and ε are means over polarisations. The film is free-standing and has that mean ε, and the sunlight is AM1.5G. The sphere is far smaller than the wavelength, and a value for a range is a mean over photon energy.", "The lowest plasmon is taken as the first energy at which ε₁ rises through zero with an ε₂ under 2, or under 5 if that zero is sharp. The strongest peak of energy loss can lie far higher. Over 8 eV ε₁ often grazes zero, so the plasmon can be many eV wide, and another zero could have counted. Its energy hasn't been tested against measurement."], "values": {"unscreened_plasma_energy_of_free_electrons_eV": 5.66, "least_unscreened_plasma_energy_over_polarisations_eV": 3.69, "polarisation_of_plasmon_and_onset": "along c", "lowest_plasmon_eV": 12.76, "interband_onset_eV": null, "reflectance_percent": {"450 nm": 55, "550 nm": 66, "633 nm": 69, "650 nm": 70}, "permittivity_at_633_nm": {"ε1": -11, "ε2": 11}, "interband_ε2": {"0.5 eV": 46, "0.75 eV": 60, "1 eV": 33, "1.25 eV": 28, "1.5 eV": 18, "2 eV": 10, "3 eV": 5.3, "5 eV": 6.0}, "plasmonic_quality_−ε1/ε2_at_633_nm": 1.0, "colour_CIELAB": {"L*": 85, "a*": -2, "b*": 9, "C*": 10}, "sunlight_absorbed_by_an_opaque_piece_percent": 32, "daylight_through_a_10_nm_film_percent": 40, "width_of_hyperbolic_range_eV": 0.0, "absorption_of_a_small_sphere_in_water_um2_per_um3": {"400 to 700 nm": 31, "700 to 1350 nm": 3.8}, "mean_interband_ε2_from_800_to_2500_nm": 37}, "structure": {"cell": {"a": 5.807, "c": 3.906}, "sites": [["Ba", "1a", 0, 0, 0], ["Pt", "3g", 0.5, 0, 0.5], ["Al", "2c", "1/3", "2/3", 0]], "relaxed_in": "r²SCAN", "starting_structure": "a calculated one from the Alexandria database"}, "ground_state": {"method": "r²SCAN", "program": "dft", "energy_above_hull_meV_per_atom": 5, "magnetic_order": "none"}, "notes_on_the_results": {"notes": ["The free electrons' plasma energy is 5.66 eV (3.7 across c and 8.3 along c). The plasmon is given for light polarised along c, where the crystal conducts best. That polarisation's ε₁ first rises through zero at 3.96 eV, but with an ε₂ of 4.3 that is too damped to count as a plasmon. With such a loss a zero counts only if its width is under a fifth of its energy, and this one's width is 3.90 eV. The lowest zero that is sharp, or has little loss, is the plasmon at 12.76 eV.", "Up to 8 eV, the mean ε₂ of the transitions between bands has local peaks of 58 at 0.7 eV and 6.5 at 5.5 eV. For light polarised along c, the ε₂ of the transitions between bands is already over 1 at 0.3 eV, the lowest energy that is looked at, so no onset is given. A clear window, in which it stays under 1 just above the plasmon, is looked for only where the plasmon lies under 5 eV.", "At 633 nm, by axis, ε is −5.9 + 14i across c and −20 + 3.9i along c. Depending on the polarisation, it reflects 58% across c and 92% along c, a contrast of 34 points.", "Between 0.5 and 5 eV, a small sphere of it in water absorbs with its most prominent peak at 3.03 eV, where its cross-section for each volume is 83 μm² per μm³ and ε is −3.6 + 1.9i for the polarisation that absorbs most. The sphere's plasmon needs ε₁ near −3.5 and a small ε₂.", "From 3.20 eV to 3.95 eV, ε₁ is negative for one polarisation and positive for another, and that is the widest of several such stretches. But to count as hyperbolic it has to be larger in size than ε₂ in both, and no such range is 0.05 eV wide. Within that stretch it comes nearest at 3.47 eV, where ε is 1.3 + 5.8i across c and −0.78 + 3.5i along c."]}, "run_times": {"this_property": ["r²SCAN single point with independent-particle optics (6 atoms, 704 k-points, 54 empty bands, k·p interpolation between the k-points): 15 min on 4 vCPUs (AMD EPYC)."]}}